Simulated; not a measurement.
{"formula": "La7ZnCl12", "space_group": "R-3", "property": "band gap", "method": {"name": "HSE06, without phonons or spin–orbit coupling", "program": "dft", "known_error": "In our tests HSE06 left no gap in two magnets that are measured to have one of about 1 eV or more."}, "notes": ["The calculation keeps the crystal's symmetry, so it could miss a gap that needs orbitals or charges to order, or atoms to pair.", "The remaining notes are on the crystal's structure and ground state.", "r²SCAN+rVV10 can choose the wrong magnetic order, or give one to a crystal that really has none."], "caution": "Some of these results are doubtful; see the notes after them.", "values": {"band_gap_eV": 0.0, "sizes_of_the_largest_moments_within_atomic_spheres_μB": {"La": 0.45}}, "structure": {"cell": {"a": 15.592, "c": 8.576}, "sites": [["La", "3a", 0, 0, 0], ["La", "18f", 0.0409, 0.1725, 0.2979], ["Zn", "3b", 0, 0, 0.5], ["Cl", "18f", 0.0416, 0.5895, 0.1584], ["Cl", "18f", 0.0457, 0.1914, 0.8594]], "relaxed_in": "r²SCAN+rVV10", "starting_structure": "a calculated one from the Alexandria database"}, "ground_state": {"method": "r²SCAN+rVV10", "program": "dft", "energy_above_hull_meV_per_atom": 76, "band_gap_eV": 0.17, "magnetic_order": "antiferromagnetic"}, "notes_on_the_results": {"notes": ["HSE06 closes the semilocal gap, though in our runs on magnetic salts it nearly always widened so narrow a gap, so its electrons may have settled in another state.", "The bands touch, cross or nearly do, so any gap is under 0.05 eV.", "The band edges aren't followed once the gap has closed, so how far the bands overlap or have crossed is unknown."]}, "run_times": {"this_property": ["HSE06 single point with band energies (40 atoms, 4 k-points, bands at 7 k-points, spin-polarised): 3.8 min on 32 vCPUs (Intel Xeon)."]}}